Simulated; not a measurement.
{"formula": "Ra2InZrO6", "space_group": "Fm-3m", "property": "relaxed structure and formation energy", "method": {"name": "r²SCAN", "program": "dft", "known_error": "On oxides and halides in our tests, it missed measured formation enthalpies by 0.07 eV per atom and volumes by 1% on average."}, "notes": ["A learned potential took the relaxation's first steps, and DFT finished it. No distortion of lower symmetry was looked for, except any that an order of spins or orbitals brings, so the crystal may be unstable against one.", "The values with spin–orbit coupling rest on a further run, with no atom moved and the spins started along c. All the others leave it out.", "The hull is built from a list of measured and predicted phases of these elements, in the same method. Most of those were relaxed by a learned potential and then loosely by DFT, which in a few left the potential's cell as it was.", "In our tests the cohesive energies of 22 transition metals missed by 0.4 eV per atom on average, and a compound carries its elements' errors in proportion.", "The states at the Fermi level are averaged over about 0.1 eV.", "Our list of phases has no other structure of this formula, so none was compared.", "Nearly all the compounds of Ra from which the hull is built are copies of like elements' compounds, so a missing competing phase is likelier than usual.", "Radium has no stable isotope, so this crystal is radioactive.", "r²SCAN can give a metal moments that are too large, or that the real one lacks, and can choose the wrong order."], "caution": "Some of these results are doubtful; see the notes after them.", "values": {"formation_energy_eV_per_atom": -2.739, "energy_above_hull_meV_per_atom": 54, "cohesive_energy_eV_per_atom": 5.55, "band_gap_eV": 0.0, "states_at_fermi_level_per_eV_per_atom": 0.64, "unenhanced_sommerfeld_coefficient_mJ_per_K2_per_mol_of_atoms": 1.52, "density_g_per_cm3": 8.04, "volume_Å3_per_atom": 15.58, "magnetic_order": "ferromagnetic", "kind_of_order_is_decided_in_this_method": true, "net_moment_μB_per_formula_unit": 1.0, "formation_energy_with_spin_orbit_eV_per_atom": -2.737, "band_gap_with_spin_orbit_eV": 0.0, "states_at_fermi_level_with_spin_orbit_per_eV_per_atom": 0.66, "dimensions_of_bonding": 3, "is_polar": false, "nearest_neighbours_Å": {"Zr–O": 2.1, "In–O": 2.17, "Ra–O": 3.02}, "neighbours": {"Ra": "12 O at 3.02 Å [RaO₁₂ cuboctahedron]", "In": "6 O at 2.17 Å [InO₆ octahedron]", "Zr": "6 O at 2.10 Å [ZrO₆ octahedron]", "O": "1 Zr at 2.10 Å, 1 In at 2.17 Å (Zr–O–In 180°) and 4 Ra at 3.02 Å"}, "shortest_distances_of_other_pairs_Å": {"Ra–In": 3.7, "Ra–Zr": 3.7}, "lowest_mixture_of_other_formulas": [{"formula": "RaZrO3", "space_group": "Pm-3m", "share_of_atoms": 0.5, "formation_energy_eV_per_atom": -3.519, "structure_is_by_analogy": true}, {"formula": "RaIn2O4", "space_group": "P2_1/m", "share_of_atoms": 0.35, "formation_energy_eV_per_atom": -2.111, "structure_is_by_analogy": true}, {"formula": "RaO2", "space_group": "I4/mmm", "share_of_atoms": 0.15, "formation_energy_eV_per_atom": -1.966, "structure_is_by_analogy": true}], "energy_above_that_mixture_meV_per_atom": 54}, "structure": {"cell": {"a": 8.541}, "sites": [["Ra", "8c", 0.25, 0.25, 0.25], ["In", "4a", 0, 0, 0], ["Zr", "4b", 0.5, 0.5, 0.5], ["O", "24e", 0.2544, 0, 0]], "relaxed_in": "r²SCAN", "before_relaxation": {"source": "a guess, made by putting other elements into another crystal's structure, with its cell estimated from like compounds, by learned potentials and a fit to DFT's volumes", "space_group": "Fm-3m", "cell": {"a": 8.494}, "sites": [["Ra", "8c", 0.25, 0.25, 0.25], ["In", "4a", 0, 0, 0], ["Zr", "4b", 0.5, 0.5, 0.5], ["O", "24e", 0.2533, 0, 0]]}}, "notes_on_the_results": {"notes": ["Through its 12 O, Ra shares faces with 6 Ra, 4 In and 4 Zr, and corners with 12 Ra. Through its 6 O, In shares faces with 8 Ra, and corners with 6 Zr. Through its 6 O, Zr shares faces with 8 Ra, and corners with 6 In.", "The formation energy is relative to bcc Ra, tetragonal In, ω-Zr (lower in r²SCAN than its usual form) and O₂ molecules.", "The relaxed crystal is itself among the listed phases, one built by analogy with a form of Ba₂InZrO₆.", "The crystal's carriers and moments are those of holes in its anions' p bands. A functional without exact exchange spreads such holes too far, and so can a hybrid on the same symmetric structure. A real crystal would probably trap them, on single anions or in bonds between two, and not be a magnetic metal."]}, "run_times": {"relaxation_and_ground_state": ["The learned potential PET-MAD, first guess at the structure, which DFT may not use (10 atoms): 19 s on 4 vCPUs (AMD EPYC).", "r²SCAN single point, 11 runs: from 7 s (10 atoms, 5×5×5 k-mesh, light settings) to 56 s (10 atoms, 5×5×5 k-mesh, spin-polarised, light settings) on 4 vCPUs (Intel Xeon), summing to 4.9 min.", "r²SCAN single point (20 atoms, 64 k-points, spin-polarised, light settings): 18 s on 16 vCPUs (Intel Xeon).", "r²SCAN relaxation (10 atoms, 7×7×7 k-mesh, spin-polarised, 5 steps): 28 s on 16 vCPUs (Intel Xeon).", "r²SCAN single point with band energies (10 atoms, 8×8×8 k-mesh, bands at 68 k-points, spin-polarised): 7 s on 16 vCPUs (AMD EPYC).", "r²SCAN single point with band energies (10 atoms, 8×8×8 k-mesh, bands at 17 k-points, spin-polarised): 36 s on 4 vCPUs (Intel Xeon).", "r²SCAN single point with density of states (10 atoms, 5×5×5 k-mesh, 10×10×10 k-mesh for the density of states, spin-polarised): 27 s on 4 vCPUs (Intel Xeon).", "r²SCAN+SOC single point with density of states (10 atoms, 5×5×5 k-mesh, 10×10×10 k-mesh for the density of states): 96 s on 16 vCPUs (Intel Xeon).", "Together these used 65 vCPU-minutes."]}}